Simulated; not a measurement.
{"title": "an adsorbed TaO taking F from the terrace, and leaving as TaOF, on Ta(110) with 9 F on the cell's terrace", "sort": "a metal adatom's uptake of a ligand, and its desorption", "process": "chemical etching, by neutral molecules or atoms in a vacuum, with no ions, light or solvent", "equation": "*TaO + *F → TaOF(g)", "notation": "A star marks an atom or group that is bound to the metal, and (g) one molecule in the gas. The adatom is written with every ligand that touches it, whether or not that also touches the terrace.", "surface": "Ta(110), with one Ta adatom as *TaO, and 9 further F on the terrace in each cell (7.3 per nm²). A learned potential relaxed 240 arrangements, and DFT 3 of the lowest that have just those ligands on the adatom, a further F near it and a whole terrace. The lowest that kept those ligands and the terrace in DFT is used, and another form may be lower.", "series": [{"series": "A metal's adatom takes a ligand from the terrace and desorbs (the element that it takes: F; the atoms of that element that it already has: 0; its other ligands, which are O atoms: 1; the atoms of that element on the cell's terrace: 9)", "what_changes": "the metal and its face", "here": "Ta on Ta(110)"}, {"series": "A metal's adatom takes a ligand from the terrace and desorbs (the metal and its face: Ta on Ta(110); the element that it takes: F; its other ligands, which are O atoms: 1; the atoms of that element on the cell's terrace: 9)", "what_changes": "the atoms of that element that it already has", "here": 0}, {"series": "A metal's adatom takes a ligand from the terrace and desorbs (the metal and its face: Ta on Ta(110); the element that it takes: F; the atoms of that element that it already has: 0; its other ligands, which are O atoms: 1)", "what_changes": "the atoms of that element on the cell's terrace", "here": 9}], "method": {"slab": "The slab was cut from the bulk crystal, with 4 atomic layers. The lowest 2 are held at the bulk's places. For this record DFT relaxed all but the 32 held atoms of the slab's 75 (Ta₆₅OF₉), in a periodic cell of 11.41 by 11.41 Å at 109° (1.23 nm²) that is 22.5 Å high.", "dft": "Plane-wave PAW DFT, with a cutoff of 570 eV (around which the plane waves fade out), a 3×3 mesh of k-points shifted from Γ by 0.5 and 0.5 of a step, Gaussian smearing of 0.2 eV and a dipole correction. Each gas is one molecule in a box, at the same cutoff. Structures were converged on r²SCAN+rVV10's own forces, to 0.03 eV/Å unless a doubt says otherwise, by our optimiser, in which a learned potential only chooses the next point. Each energy is then a single point with a search for lower electronic states, magnetic ones included. The values in rev-vdW-DF2 and RPBE are such single points on r²SCAN+rVV10's structures, and not those methods' own minima or saddles. RPBE has no dispersion term, so can put a state that dispersion binds, as it does a large adsorbed molecule, far too high.", "search": "Paths were searched with the potential PET-MAD (PET-MAD-S 1.6, learned from r²SCAN without spin), with D3(BJ) added. From 8 choices of reacting atoms it relaxed 392 poses with the bonds half made, tried to climb from 38 of them to saddles, and drove the bonds from 40 other starts, and found 46 paths, repeats included. The choices were of these sorts: with F pulled along the terrace; with F pulled off the terrace. 5 of the lowest paths were then tried in DFT. The record gives the lowest, preferring those without side reactions. Each saddle has a negative curvature in DFT, and was followed down on both sides. A lower path, or another reaction altogether, may exist. Beside those counts, a second search from 64 new starts, with another learned potential, offered DFT two further paths. A further search with the first potential set a terrace's F down all around the group, and pulled it in from 8 places where it came to rest. That gave no path, or none that looked clearly better, for DFT to follow. Lastly, a learned potential tried 226 hops, turns and uptakes, in search of a lower route, with any minima that the terrace's symmetry or an exchange of like atoms relates taken as one. That gave none that DFT confirmed as clearly lower.", "zero_point_terms": "They are harmonic, from the vibrations of 8 atoms at and around the reacting bonds, with all the others held.", "warnings": "The optimiser's points go through the program's interface for dynamics, which can warn of a trajectory's energy whenever the search jumps to an unrelated structure. A real change of electronic state at a given structure shows against its single point, and is then listed as a doubt."}, "known_errors": ["This sort of step hasn't been checked against measurements. In a related check of 14 measured bonds of H, O, Cl and I atoms to metals, r²SCAN+rVV10 overbound by a mean 12% (28% in the four with a halogen), where RPBE erred by 5%.", "In 25 such steps whose site and path were searched again, from other seeds and harder, the barrier moved by a mean 0.09 eV (16%). It fell by 0.1 to 0.2 eV in four, and rose by 0.1 to 0.5 eV in six. ", "Energies are electronic ones, extrapolated to no smearing, with no zero-point, thermal or entropy terms and no spin–orbit coupling. They hold for this slab and coverage, and the slab's size wasn't varied for this case.", "The adatom stands for one that a step edge, an ion or earlier etching has supplied, and the cost of making it isn't included. Real metals often etch through a thicker reacted layer, or as dimers and trimers, which weren't calculated."], "reacting_bonds": {"mechanism_searched": "The adatom binds one more F, which may also stay bound to the terrace. The path ends at the adsorbed TaOF, if that has a minimum, and the desorption is then given only as an energy.", "bonds_to_form": ["Ta65–F69"], "bonds_free_to_break_or_stay": ["Ta57–F69", "Ta62–F69"]}, "outcome": "One saddle was found on the path. The step's largest rise is from the surface before the step to the products apart. At the path's end the new ligand is on 1 terrace atom.", "values": [{"quantity": "barrier", "definition": "The energy of the saddle less that of the surface before the step. The path itself starts 0.07 eV above the latter, and no barrier between those two was calculated.", "eV": {"r²SCAN+rVV10": 0.6, "rev-vdW-DF2": 0.43, "RPBE": 0.24}, "agreement": "The slab's 2 methods with dispersion span 0.17 eV, or 28% of r²SCAN+rVV10's value.", "zero_point_term_to_add_eV": {"r²SCAN+rVV10": -0.03}}, {"quantity": "reverse barrier", "definition": "The energy of the saddle less that of the path's end.", "eV": {"r²SCAN+rVV10": 0.43, "rev-vdW-DF2": 0.4, "RPBE": 0.38}, "agreement": "The slab's 2 methods with dispersion span 0.03 eV, or 7% of r²SCAN+rVV10's value.", "zero_point_term_to_add_eV": {"r²SCAN+rVV10": -0.01}}, {"quantity": "largest rise", "definition": "Each method's own largest rise from one state to a later one, between the reactants and the products, among the states that it calculated. In r²SCAN+rVV10 it's from the surface before the step to the products apart.", "eV": {"r²SCAN+rVV10": 5.44, "rev-vdW-DF2": 4.83, "RPBE": 3.73}, "agreement": "The slab's 2 methods with dispersion span 0.61 eV, or 11% of r²SCAN+rVV10's value.", "zero_point_term_to_add_eV": {"r²SCAN+rVV10": -0.04}}, {"quantity": "reaction energy", "definition": "The energy of the products apart less that of the surface before the step. It's negative where the step releases energy. The surface after is the lowest of 4 relaxed forms.", "eV": {"r²SCAN+rVV10": 5.44, "rev-vdW-DF2": 4.83, "RPBE": 3.59}, "agreement": "The slab's 2 methods with dispersion agree on the sign, and span 0.61 eV, or 11% of r²SCAN+rVV10's value. RPBE, without dispersion, has the same sign as r²SCAN+rVV10.", "zero_point_term_to_add_eV": {"r²SCAN+rVV10": -0.04}}, {"quantity": "reaction energy before anything leaves", "definition": "The energy of the path's end less that of the surface before the step. The path's end may not be the adsorbed product's lowest form.", "eV": {"r²SCAN+rVV10": 0.16, "rev-vdW-DF2": 0.03, "RPBE": -0.13}, "agreement": "The slab's 2 methods with dispersion agree on the sign, and span 0.13 eV, or 81% of r²SCAN+rVV10's value. RPBE, without dispersion, has the opposite sign to r²SCAN+rVV10.", "zero_point_term_to_add_eV": {"r²SCAN+rVV10": -0.02}}, {"quantity": "desorption energy of what leaves", "definition": "The energy of the products apart less that of the path's end. It includes the surface's relaxation afterwards, and no barrier to it was searched for. The path's end may not be the adsorbed product's lowest form.", "eV": {"r²SCAN+rVV10": 5.28, "rev-vdW-DF2": 4.8, "RPBE": 3.73}, "agreement": "The slab's 2 methods with dispersion agree on the sign, and span 0.48 eV, or 9% of r²SCAN+rVV10's value. RPBE, without dispersion, has the same sign as r²SCAN+rVV10.", "zero_point_term_to_add_eV": {"r²SCAN+rVV10": -0.02}}, {"quantity": "reaction energy to the lowest adsorbed product found", "definition": "The energy of the lowest adsorbed product found, less that of the surface before the step. It came from a later check, which compared the minima that DFT had already met with any new ones that a learned potential proposed and DFT relaxed. No path to it is given. In it the adatom is on 4 terrace atoms, and has F at 1.88 Å (clear of the terrace) and O at 1.91 Å (on 2 terrace atoms).", "eV": {"r²SCAN+rVV10": -0.42, "rev-vdW-DF2": -0.53, "RPBE": -0.89}, "agreement": "The slab's 2 methods with dispersion agree on the sign, and span 0.11 eV, or 26% of r²SCAN+rVV10's value. RPBE, without dispersion, has the same sign as r²SCAN+rVV10."}, {"quantity": "desorption energy from the lowest adsorbed product found", "definition": "The energy of the products apart less that of this adsorbed product. No barrier to it was searched for.", "eV": {"r²SCAN+rVV10": 5.86, "rev-vdW-DF2": 5.36, "RPBE": 4.49}, "agreement": "The slab's 2 methods with dispersion agree on the sign, and span 0.50 eV, or 9% of r²SCAN+rVV10's value. RPBE, without dispersion, has the same sign as r²SCAN+rVV10."}], "rate_constants": {"about": "log₁₀ of rates in s⁻¹ over one saddle at one site, by harmonic transition-state theory. Each takes its method's energies, and r²SCAN+rVV10's quantum vibrations of the atoms that the zero-point terms cover, with those under 50 cm⁻¹ raised to that. The spread is that of the methods with dispersion. It isn't the whole error, since tunnelling, other paths, anharmonic motion and the other atoms' entropy are left out. None is given where a barrier is too low for the theory, or from a molecule that the method binds by under 3kT. They haven't been checked against measurements, and aren't rates of growth or etching.", "tables": [{"of": "From the surface before the step over the saddle. The products lie above this saddle, so the whole step can be far slower.", "rates": [{"celsius": 25, "log10_per_second": {"r²SCAN+rVV10": 3.5, "rev-vdW-DF2": 6.3, "RPBE": 9.4}, "spread_in_decades": 2.8}, {"celsius": 250, "log10_per_second": {"r²SCAN+rVV10": 7.8, "rev-vdW-DF2": 9.4, "RPBE": 11.2}, "spread_in_decades": 1.6}, {"celsius": 600, "log10_per_second": {"r²SCAN+rVV10": 10.1, "rev-vdW-DF2": 11.0, "RPBE": 12.1}, "spread_in_decades": 0.9}]}, {"of": "Backwards from the path's end over the saddle.", "rates": [{"celsius": 25, "log10_per_second": {"r²SCAN+rVV10": 5.5, "rev-vdW-DF2": 6.1, "RPBE": 6.4}, "spread_in_decades": 0.6}, {"celsius": 250, "log10_per_second": {"r²SCAN+rVV10": 8.7, "rev-vdW-DF2": 9.0, "RPBE": 9.2}, "spread_in_decades": 0.3}, {"celsius": 600, "log10_per_second": {"r²SCAN+rVV10": 10.4, "rev-vdW-DF2": 10.6, "RPBE": 10.7}, "spread_in_decades": 0.2}]}]}, "notes": ["In the surface after the step the other adsorbed F atoms are in the lowest arrangement that was relaxed for this record, so the energies to the gas include their rearranging."], "states": {"about": "All of these are r²SCAN+rVV10's, unless a key names another method. An atom's number is its place in the cell, and a bonded neighbour is any atom within about 1.3 times the sum of the covalent radii, which at a saddle can be a mere contact. Energies count from the surface before the step, with any arriving gas far away. An imaginary wavenumber is from DFT's curvature along a direction that the optimiser's model gave, so its size is a lower limit. Where a molecule has no bound empty level, its LUMO is a state of its box. A d band's centre is taken from 10 eV below the Fermi level to 5 eV above. The dipole is the whole cell's, and is positive where its positive end is on top.", "in_order": [{"state": "the surface before the step", "is": "a minimum", "energy_eV": 0.0, "lengths_Å": {"Ta65–F69": 4.51, "Ta57–F69": 2.25, "Ta62–F69": 2.25}, "bonded_neighbours_Å": {"Ta57": "F74 2.17, F69 2.25, 10 Ta at 2.79 to 3.38", "Ta62": "F68 2.12, F69 2.25, 10 Ta at 2.76 to 3.38", "Ta65": "O66 1.87, Ta54 2.54, Ta53 2.73, Ta49 3.00, Ta50 3.28", "F69": "Ta58 2.17, Ta62 2.25, Ta57 2.25"}, "bader_charges_e": {"Ta57": 0.33, "Ta62": 0.45, "Ta65": 0.47, "F69": -0.77}, "work_function_eV": 4.16, "d_band_centres_from_the_fermi_level_eV": {"Ta57": 0.65, "Ta62": 0.56, "Ta65": 0.51}, "dipole_e_Å": 0.57}, {"state": "the path's start", "is": "a minimum", "energy_eV": 0.07, "lengths_Å": {"Ta65–F69": 4.05, "Ta57–F69": 2.13, "Ta62–F69": 3.01}, "other_bonds_since_the_reactants": "Ta50–F68 parted"}, {"state": "the saddle", "is": "a saddle", "energy_eV": 0.6, "lengths_Å": {"Ta65–F69": 2.87, "Ta57–F69": 2.91, "Ta62–F69": 3.83}, "angles_deg": {"Ta57–F69–Ta65": 101, "Ta62–F69–Ta65": 143}, "imaginary_wavenumber_per_cm": 125, "bonded_neighbours_Å": {"Ta57": "F74 2.15, 10 Ta at 2.75 to 3.57", "Ta62": "F68 2.10, 10 Ta at 2.76 to 3.57", "Ta65": "O66 1.91, Ta54 2.53, Ta53 2.70, Ta49 3.02, Ta50 3.25, Ta58 3.61", "F69": "Ta58 2.00"}, "bader_charges_e": {"Ta57": 0.18, "Ta62": 0.33, "Ta65": 0.64, "F69": -0.77}, "work_function_eV": 4.32, "dipole_e_Å": 0.46, "other_bonds_since_the_reactants": "Ta50–F68 parted"}, {"state": "the path's end", "is": "a minimum", "energy_eV": 0.16, "lengths_Å": {"Ta65–F69": 2.09, "Ta57–F69": 3.73, "Ta62–F69": 4.53}, "bonded_neighbours_Å": {"Ta57": "F74 2.16, 10 Ta at 2.75 to 3.46", "Ta62": "F68 2.10, 10 Ta at 2.76 to 3.46", "Ta65": "O66 1.96, F69 2.09, Ta54 2.54, Ta53 2.71, Ta49 3.09, Ta58 3.28, Ta50 3.32", "F69": "Ta65 2.09, Ta58 2.20"}, "bader_charges_e": {"Ta57": 0.12, "Ta62": 0.34, "Ta65": 0.87, "F69": -0.78}, "work_function_eV": 4.38, "dipole_e_Å": 0.42, "other_bonds_since_the_reactants": "Ta50–F68 parted"}, {"state": "the surface after the step", "is": "a minimum", "bonded_neighbours_Å": {"Ta57": "F70 2.21, 10 Ta at 2.73 to 3.36", "Ta62": "F73 2.22, F70 2.28, 10 Ta at 2.73 to 3.36"}, "bader_charges_e": {"Ta57": 0.18, "Ta62": 0.32}, "work_function_eV": 4.51, "dipole_e_Å": 0.35}, {"state": "the leaving gas", "is": "a molecule of TaOF", "lengths_Å": {"Ta65–F69": 1.85}, "bonded_neighbours_Å": {"Ta65": "O66 1.70, F69 1.85", "F69": "Ta65 1.85"}, "bader_charges_e": {"Ta65": 1.6, "F69": -0.67}, "homo_lumo_gap_eV": {"r²SCAN+rVV10": 2.16}}]}, "structures": {"about": "Positions in Å of the reacting groups and the atoms that hold them, with the vacuum along +z. The minima and saddles are r²SCAN+rVV10's. The slab is periodic in its plane, so two bonded atoms may be printed a cell apart.", "the path's start": "Ta49 3.69 5.33 12.95; Ta50 3.05 8.10 13.01; Ta53 6.49 5.36 12.89; Ta54 5.87 8.19 12.71; Ta57 9.30 5.37 12.96; Ta58 8.63 8.12 12.98; Ta62 11.59 8.16 12.91; Ta65 5.35 6.90 14.85; O66 3.50 6.68 14.56; F69 9.38 6.85 14.48", "the saddle": "Ta49 3.72 5.35 13.00; Ta50 3.09 8.09 13.03; Ta53 6.50 5.31 12.83; Ta54 5.88 8.20 12.60; Ta57 9.31 5.35 12.90; Ta58 8.59 8.05 13.13; Ta62 11.54 8.14 12.91; Ta65 5.58 6.94 14.77; O66 3.69 6.71 14.59; F69 8.42 7.22 14.94", "the path's end": "Ta49 3.76 5.37 13.04; Ta50 3.08 8.09 13.04; Ta53 6.56 5.32 12.82; Ta54 5.86 8.22 12.52; Ta57 9.33 5.41 12.87; Ta58 8.47 8.02 13.27; Ta62 11.49 8.11 12.94; Ta65 5.72 7.02 14.76; O66 3.79 6.74 14.60; F69 7.63 7.70 15.27"}, "run_times": ["search for an adatom's site with the learned potential PET-MAD and D3(BJ), 2 runs (75 atoms): 375 to 381 s each on 16 vCPUs (AMD EPYC).", "r²SCAN+rVV10 relaxation, with the learned potential PET-MAD choosing the steps, 12 runs (72 to 75 atoms): 401 to 2,226 s each on 16 vCPUs (AMD EPYC, AMD EPYC 9755, Intel Xeon).", "a run of the DFT code that needed more memory (75 atoms): 1,134 s on 16 vCPUs (Intel Xeon 6975P-C).", "r²SCAN+rVV10 single point, with a search for lower electronic states (75 atoms): 1,877 s on 32 vCPUs (AMD EPYC 9755).", "r²SCAN+rVV10 single point, with a search for lower electronic states, 14 runs (72 to 75 atoms): 1,709 to 7,825 s each on 16 vCPUs (AMD EPYC, AMD EPYC 9755, Intel Xeon, Intel Xeon 6975P-C).", "r²SCAN+rVV10 relaxations of a molecule in the DFT code, from several shapes and spins (3 atoms): 353 s on 8 vCPUs (AMD EPYC).", "starts for a second search with the learned potential PET-MAD and D3(BJ), 2 runs (75 atoms): 350 s each on 8 vCPUs (AMD EPYC).", "searches for saddles and their ends with a learned potential, and not DFT, 7 runs (75 atoms): 9 to 92 s each on one shared H100.", "single points on a second search's paths with the learned potential PET-MAD and D3(BJ), 2 runs (75 atoms): 51 to 56 s each on 4 vCPUs (AMD EPYC).", "search for the step's paths with the learned potential PET-MAD and D3(BJ), 2 runs (75 atoms): 1,483 to 2,121 s each on 16 vCPUs (AMD EPYC).", "r²SCAN+rVV10 search for saddles and their ends in the DFT code, with the learned potential PET-MAD choosing the steps (75 atoms): 6,089 s on 16 vCPUs (Intel Xeon).", "relaxations with the learned potential PET-MAD and D3(BJ) (72 atoms): 455 s on 8 vCPUs (AMD EPYC).", "r²SCAN+rVV10 relaxation of a molecule in the DFT code, with the learned potential PET-MAD choosing the steps, 2 runs (3 atoms): 263 to 282 s each on 8 vCPUs (AMD EPYC, Intel Xeon).", "r²SCAN+rVV10 single point of a molecule in the DFT code, with a search for lower electronic states, 2 runs (3 atoms): 230 to 236 s each on 8 vCPUs (Intel Xeon).", "rev-vdW-DF2 single point of a molecule in the DFT code, with a search for lower electronic states (3 atoms): 319 s on 8 vCPUs (Intel Xeon).", "RPBE single point of a molecule in the DFT code, with a search for lower electronic states (3 atoms): 272 s on 8 vCPUs (Intel Xeon).", "rev-vdW-DF2 single point, with a search for lower electronic states, 2 runs (75 atoms): 961 to 1,609 s each on 16 vCPUs (AMD EPYC, AMD EPYC 9755).", "RPBE single point, with a search for lower electronic states, 2 runs (75 atoms): 562 to 1,342 s each on 16 vCPUs (AMD EPYC, AMD EPYC 9755).", "rev-vdW-DF2 single points on 3 structures in the DFT code, with a search for lower electronic states (75 atoms): 5,433 s on 16 vCPUs (AMD EPYC 9755).", "RPBE single points on 3 structures in the DFT code, with a search for lower electronic states (75 atoms): 3,657 s on 16 vCPUs (AMD EPYC 9755).", "r²SCAN+rVV10 force constants by finite differences in the DFT code, 4 runs (72 to 75 atoms): 2,952 to 13,956 s each on 16 vCPUs (Intel Xeon, Intel Xeon 6975P-C).", "r²SCAN+rVV10 force constants by finite differences in the DFT code (3 atoms): 379 s on 8 vCPUs (Intel Xeon).", "search for paths from an adatom's other sides with the learned potential PET-MAD and D3(BJ) (75 atoms): 1,708 s on 16 vCPUs (AMD EPYC).", "relaxations with a learned potential, and not DFT (75 atoms): 1 s on one shared H100.", "r²SCAN+rVV10 rough relaxation of a proposed saddle across its mode in the DFT code, with the learned potential PET-MAD choosing the steps, 2 runs (75 atoms): 410 to 427 s each on 16 vCPUs (AMD EPYC 9755)."]}